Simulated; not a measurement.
{"formula": "Cs2PbCd2Te4", "space_group": "C2/m", "property": "spin–orbit splittings at the band edges", "method": {"name": "r²SCAN with spin–orbit coupling", "program": "dft", "known_error": "In our tests on 11 semiconductors with no atom heavier than tellurium, r²SCAN's split-off energies were typically 5% under the measured ones (in Carrier and Wei, arXiv:cond-mat/0403409), while its gaps are usually too narrow, and its spin splittings have had only one test against measurement (Sakano et al., arXiv:1205.3005)."}, "notes": ["The bands, and so the gap, were made self-consistent with spin–orbit coupling, with no atom moved.", "The crystal has an inversion, which with time reversal keeps every level twofold, so no band's spins are split.", "Coordinates of k are in the reciprocal axes of the conventional cell.", "The remaining notes are on the crystal's structure and ground state.", "Without spin–orbit coupling, the gap in r²SCAN+rVV10 of a compound of Pb, Bi or Po can be far wider than the real one, as it is in PbTe and Bi₂Te₃.", "With spin–orbit coupling a gap in r²SCAN+rVV10 is usually too narrow, so it needn't be nearer the real one than the gap without."], "structure": {"cell": {"a": 17.379, "b": 4.684, "c": 8.93, "beta": 108.76}, "sites": [["Cs", "4i", 0.1288, 0, 0.553], ["Pb", "2a", 0, 0, 0], ["Cd", "4i", 0.3309, 0, 0.0247], ["Te", "4i", 0.2021, 0, 0.1763], ["Te", "4i", 0.4851, 0, 0.2442]], "relaxed_in": "r²SCAN+rVV10", "starting_structure": "a calculated one from the Alexandria database"}, "values": {"r²SCAN_gap_without_the_coupling_eV": 1.51, "r²SCAN_gap_with_the_coupling_eV": 1.29, "valence_top_at": "near k = (0.92, 0.19, −0.5)", "conduction_bottom_at": "zone-boundary point k = (0, 0, 0.5)", "valence_spin_splitting_meV": 0, "valence_spin_splitting_coefficient_α_eV_Å": 0, "conduction_spin_splitting_meV": 0, "conduction_spin_splitting_coefficient_α_eV_Å": 0}, "ground_state": {"method": "r²SCAN+rVV10", "program": "dft", "energy_above_hull_meV_per_atom": 0, "magnetic_order": "none"}, "notes_on_the_results": {"notes": ["Without the coupling, neither edge is a threefold level that lies clear of the other bands, so no split-off energy is given."]}, "run_times": {"this_property": ["r²SCAN single point, 2 runs (9 atoms): 19 s (36 k-points) and 43 s (135 k-points) on 4 vCPUs (Intel Xeon).", "r²SCAN single point with band energies (9 atoms, 36 k-points, bands at 65 k-points): 10 s on 16 vCPUs (Intel Xeon).", "r²SCAN single point with band energies, 3 runs (9 atoms, 36 k-points): from 14 s (bands at 21 k-points) to 25 s (bands at 15 k-points) on 4 vCPUs, summing to 57 s.", "r²SCAN+SOC single point with band energies (9 atoms, 36 k-points, with a search for the band edges over many further k-points): 10 s on 16 vCPUs (AMD EPYC).", "Together these used 13 vCPU-minutes."]}}